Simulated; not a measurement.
{"formula": "Sr2ZnRuO5", "space_group": "Cmc2_1", "property": "altermagnetism and spin splitting", "method": {"name": "r²SCAN", "program": "dft", "known_error": "Its classing of a given order agreed with a second analysis for all 137 antiferromagnets in our tests, so it is as sure as the calculated order and structure."}, "notes": ["The remaining notes are on the crystal's structure and ground state.", "r²SCAN can choose the wrong magnetic order, or give one to a crystal that really has none."], "caution": "The crystal's structure or ground state is in some doubt; see the notes after the results.", "structure": {"cell": {"a": 3.313, "b": 14.078, "c": 10.117}, "sites": [["Sr", "4a", 0, 0.1112, 0], ["Sr", "4a", 0, 0.1312, 0.3967], ["Zn", "4a", 0, 0.4577, 0.2346], ["Ru", "4a", 0, 0.2152, 0.6797], ["O", "4a", 0, 0.071, 0.6488], ["O", "4a", 0, 0.2823, 0.0563], ["O", "4a", 0, 0.3016, 0.3046], ["O", "4a", 0, 0.3507, 0.6919], ["O", "4a", 0, 0.4991, 0.91]], "relaxed_in": "r²SCAN", "starting_structure": "a calculated one from the Alexandria database"}, "values": {"is_altermagnet": false, "largest_spin_moment_within_a_sphere_μB": 1.06, "best_other_order_less_best_altermagnet_meV_per_magnetic_atom": -17}, "ground_state": {"method": "r²SCAN", "program": "dft", "energy_above_hull_meV_per_atom": 63, "magnetic_order": "antiferromagnetic"}, "notes_on_the_results": {"notes": ["In the calculated order, spins are opposed in all of the Ru–Ru pairs at 3.31 Å. The real crystal's pattern can be another.", "It isn't an altermagnet, since a translation takes one spin's atoms to the other's, which makes the two spins' bands the same at every k-point. Of the orders that were searched, the best altermagnet lies 17 meV per Ru higher. That compares the best order of each sort on the structure and k-points of the search's rougher runs, and so leaves out what each gains by relaxing.", "The remaining notes are on the crystal's structure and ground state.", "Without a U, the gap in r²SCAN of a compound with moments on an open d shell can be several times too narrow.", "The ground state leaves out spin–orbit coupling, which is strong on Ru, and can change or remove the moments, and with them the order and any gap."]}}